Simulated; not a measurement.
{"formula": "TaCo2", "space_group": "Fd-3m", "property": "phonon-limited electrical resistivity", "method": {"name": "An attempt at harmonic phonons and their coupling to each spin's electrons by linear response in PBEsol, without spin–orbit coupling", "program": "dft", "known_error": "It leaves out magnons and disorder of the spins, and in our tests it gave 0.24 to 0.79 times the measured resistivities of seven magnets that are ordered at 300 K, and Fe's current a polarisation of 21%, against 77% measured in a film (arXiv:2412.20531)."}, "notes": ["It's in PBEsol since we don't run r²SCAN's linear response on magnets.", "The remaining notes are on the crystal's structure and ground state.", "A real form can lie above another if it is made at high pressure or temperature. DFT can also misrank two forms, as r²SCAN puts rutile above anatase, and hcp Co above bcc.", "r²SCAN puts the magnetic metals Cr, Fe and Co too low in energy beside many of their compounds, so one that has been made can seem unstable, most of all where that element is among its competing phases.", "r²SCAN can give a metal moments that are too large, or that the real one lacks, and can choose the wrong order."], "caution": "Some of these results are doubtful; see the notes after them.", "values": {"resistivity_300K_microohm_cm": null}, "structure": {"origin_choice": 2, "cell": {"a": 6.754}, "sites": [["Ta", "8a", 0.125, 0.125, 0.125], ["Co", "16d", 0.5, 0.5, 0.5]], "relaxed_in": "r²SCAN", "starting_structure": "a measured one from the Crystallography Open Database"}, "ground_state": {"method": "r²SCAN", "program": "dft", "energy_above_hull_meV_per_atom": 34, "magnetic_order": "ferromagnetic"}, "notes_on_the_results": {"notes": ["No value is given. PBEsol loses or turns 81% of its moments, so the response would be of another state than the ground state's. Either state may be the real one.", "Its moments change by 100% with the smearing and k-points of the linear response, so they are too fragile for it.", "The run wasn't on the structure given, but on the one to which it relaxes again in PBEsol.", "The remaining notes are on the crystal's structure and ground state.", "Another structure of this formula, one built by analogy in space group I4/mmm, lies 12 meV per atom below the crystal."]}, "run_times": {"this_property": ["PBEsol single point, 2 runs (6 atoms, spin-polarised): 6 s (5×5×5 k-mesh) and 10 s (11×11×11 k-mesh) on 4 vCPUs (Intel Xeon).", "PBEsol relaxation (6 atoms, 8×8×8 k-mesh, spin-polarised, 5 steps): 10 s on 4 vCPUs (Intel Xeon).", "PBEsol DFPT electron–phonon coupling with its ground state and Boltzmann resistivity, stopped early after an imaginary phonon (6 atoms, 432 k-points, 16-point q-mesh, spin-polarised): 40 s on 16 vCPUs (Intel Xeon).", "Together these used 12 vCPU-minutes."]}}